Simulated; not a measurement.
{"material": "Si/Si₀.₇₈₁₂₅Ge₀.₁₈₇₅Sn₀.₀₃₁₂₅ on Si(110)", "family": "junctions of silicon, germanium and tin", "design": {"substrate": "Si", "face": "110", "first": "Si", "second": "Si0.78125Ge0.1875Sn0.03125"}, "junction": "Si/Si₀.₇₈₁₂₅Ge₀.₁₈₇₅Sn₀.₀₃₁₂₅ on Si(110)", "substrate": "Si", "face": "110", "method": "VASP. Each layer is strained to the substrate's lattice and relaxed in r²SCAN+rVV10. Its band edges are HSE06's, plus the shift that spin–orbit coupling gives the valence edge in r²SCAN. A superlattice of the two, relaxed in r²SCAN, lines them up. An alloy's conduction edge is the centre of its lowest unfolded valley. Its valence edge comes from the centre of its cell's three top levels, split again by the standard three-band formula, with its parents' calculated splitting under this strain and the cell's own strength of spin–orbit coupling.", "check_against_measurements": {"summary": "Against 19 measured junctions on (001), the barrier for holes missed by 0.10 eV on average, which passed narrowly. Most were measured by only one laboratory each, 17 have pure silicon as one side, and only three differ in tin, by up to 10%. The four barriers for electrons all join silicon to alloys with at most 35% germanium, so those in germanium-rich or tin alloys are unchecked, as are junctions of germanium with its tin alloys, the (110) face and the gaps.", "properties": {"barrier for holes": {"bar": "met", "least_change_taken_as_resolved": "0.2 eV"}, "barrier for electrons": {"bar": "missed, with only four measured junctions against the six needed, though those were 0.05 eV off on average", "least_change_taken_as_resolved": "0.2 eV"}}}, "limits": "The atoms are at rest and the interfaces abrupt. Each layer is taken as coherent and uniform, whether or not it could be grown so. This method's gaps are mostly too small, by up to about 0.3 eV in cubic III–V compounds, 0.5 in cubic II–VI ones and 0.9 in ZnO, so it can close a narrow gap that is really open. Against the centre of the top levels in cells of 256 atoms, in r²SCAN without spin–orbit coupling, an alloy's valence edge was mostly within 0.04 eV, but up to 0.12 too low in alloys of very unlike anions, whose highest, partly localised level lay up to 0.18 above it. The small cell also mixes the valleys, so the conduction edge can lie 0.3 eV above the cell's lowest level, and is then uncertain by about 0.1.", "definition": "A barrier is the step in energy that a carrier meets in passing from the first layer into the second, as the mean of the superlattice's two interfaces. For electrons it is the second layer's conduction edge less the first's, and for holes the first layer's valence edge less the second's.", "barriers_eV": {"HSE06": {"electrons": 0.004, "holes": -0.321}, "HSE06 with spin–orbit coupling": {"electrons": 0.004, "holes": -0.338}}, "alignment_as_calculated": "of type II, with electrons in the first layer and holes in the second, whose edges lie 0.78 eV apart, though its smaller barrier is near enough to zero for the method's error to change the type", "first_layer": {"material": "Si", "cell": "four atoms", "unstrained_a_by_Vegards_law_A": 5.432, "mean_strain_in_plane_percent": 0.0, "strain_along_growth_axis_percent": -0.0, "mean_tensile_stress_in_plane_GPa": 0.0, "mean_bond_lengths_A": {"Si–Si": 2.352}, "band_gap_eV": {"HSE06": 1.138, "HSE06 with spin–orbit coupling": 1.123}, "HSE06_valleys_above_conduction_edge_eV": {"Δ": [-0.0, -0.0, 0.0], "X": [0.15, 0.15, 0.15], "L": [1.1, 1.1, 1.1, 1.1], "Γ": [2.18]}, "r2SCAN_splitting_of_top_two_valence_bands_eV": 0.0, "structure_before_relaxing": {"cell_A": [[3.841, 0.0, 0.0], [0.0, 5.432, 0.0], [0.0, 0.0, 3.841]], "symbols": ["Si", "Si", "Si", "Si"], "positions_A": [[0.0, 0.0, 0.96], [0.0, 1.358, 2.881], [1.92, 2.716, 2.881], [1.92, 4.074, 0.96]]}, "structure_after_relaxing": {"cell_A": [[3.841, 0.0, 0.0], [0.0, 5.432, 0.0], [0.0, 0.0, 3.841]], "symbols": ["Si", "Si", "Si", "Si"], "positions_A": [[0.0, 0.0, 0.96], [0.0, 1.358, 2.881], [1.92, 2.716, 2.881], [1.92, 4.074, 0.96]]}}, "second_layer": {"material": "Si0.78125Ge0.1875Sn0.03125", "cell": "one special quasirandom structure of 32 atoms", "unstrained_a_by_Vegards_law_A": 5.507, "mean_strain_in_plane_percent": -1.36, "strain_along_growth_axis_percent": 0.55, "mean_tensile_stress_in_plane_GPa": -2.7, "mean_bond_lengths_A": {"Ge–Ge": 2.426, "Ge–Sn": 2.54, "Si–Ge": 2.379, "Si–Si": 2.345, "Si–Sn": 2.507}, "band_gap_eV": {"HSE06": 0.822, "HSE06 with spin–orbit coupling": 0.789}, "HSE06_valleys_above_conduction_edge_eV": {"Δ": [0.15, 0.14, 0.0], "X": [0.26, 0.24, 0.02], "L": [1.08, 1.1, 0.84, 0.86], "Γ": [2.03]}, "splitting_of_top_two_valence_bands_from_its_parents_under_this_strain_eV": 0.074, "small_cells_own_highest_level_above_the_valence_edge_eV": 0.011, "structure_before_relaxing": {"cell_A": [[7.682, 0.0, 0.0], [0.0, 10.864, 0.0], [0.0, 0.0, 7.852]], "symbols": ["Si", "Si", "Si", "Ge", "Si", "Si", "Si", "Ge", "Si", "Si", "Si", "Si", "Si", "Si", "Si", "Ge", "Si", "Si", "Si", "Si", "Si", "Sn", "Ge", "Si", "Ge", "Si", "Si", "Si", "Si", "Ge", "Si", "Si"], "positions_A": [[0.0, 0.0, 0.982], [0.0, 1.358, 2.945], [1.92, 2.716, 2.945], [1.92, 4.074, 0.982], [0.0, 0.0, 4.908], [0.0, 1.358, 6.871], [1.92, 2.716, 6.871], [1.92, 4.074, 4.908], [0.0, 5.432, 0.982], [0.0, 6.79, 2.945], [1.92, 8.148, 2.945], [1.92, 9.506, 0.982], [0.0, 5.432, 4.908], [0.0, 6.79, 6.871], [1.92, 8.148, 6.871], [1.92, 9.506, 4.908], [3.841, 0.0, 0.982], [3.841, 1.358, 2.945], [5.762, 2.716, 2.945], [5.762, 4.074, 0.982], [3.841, 0.0, 4.908], [3.841, 1.358, 6.871], [5.762, 2.716, 6.871], [5.762, 4.074, 4.908], [3.841, 5.432, 0.982], [3.841, 6.79, 2.945], [5.762, 8.148, 2.945], [5.762, 9.506, 0.982], [3.841, 5.432, 4.908], [3.841, 6.79, 6.871], [5.762, 8.148, 6.871], [5.762, 9.506, 4.908]]}, "structure_after_relaxing": {"cell_A": [[7.682, 0.0, 0.0], [0.0, 10.864, 0.0], [0.0, 0.0, 7.831]], "symbols": ["Si", "Si", "Si", "Ge", "Si", "Si", "Si", "Ge", "Si", "Si", "Si", "Si", "Si", "Si", "Si", "Ge", "Si", "Si", "Si", "Si", "Si", "Sn", "Ge", "Si", "Ge", "Si", "Si", "Si", "Si", "Ge", "Si", "Si"], "positions_A": [[-0.001, 0.005, 0.986], [-0.01, 1.34, 2.937], [1.911, 2.669, 2.941], [1.869, 4.065, 1.002], [-0.024, 0.026, 4.887], [0.009, 1.331, 6.851], [1.808, 2.774, 6.847], [1.896, 4.088, 4.87], [-0.027, 5.486, 1.001], [-0.005, 6.789, 2.935], [1.898, 8.114, 2.916], [1.898, 9.472, 1.004], [-0.022, 5.491, 4.874], [-0.012, 6.792, 6.856], [1.894, 8.159, 6.873], [1.893, 9.476, 4.87], [3.844, -0.104, 1.102], [3.853, 1.343, 2.933], [5.773, 2.717, 2.936], [5.804, 4.09, 1.025], [3.868, -0.082, 4.774], [3.835, 1.318, 6.858], [5.876, 2.83, 6.851], [5.781, 4.112, 4.847], [3.862, 5.439, 1.008], [3.848, 6.814, 2.957], [5.789, 8.142, 2.94], [5.787, 9.476, 1.002], [3.858, 5.445, 4.865], [3.851, 6.808, 6.829], [5.788, 8.191, 6.85], [5.791, 9.482, 4.871]]}}, "superlattice_before_relaxing": {"cell_A": [[7.682, 0.0, 0.0], [0.0, 10.864, 0.0], [0.0, 0.0, 31.026]], "symbols": ["Si", "Si", "Si", "Si", "Si", "Si", "Si", "Si", "Si", "Si", "Si", "Si", "Si", "Si", "Si", "Si", "Si", "Si", "Si", "Si", "Si", "Si", "Si", "Si", "Si", "Si", "Si", "Si", "Si", "Si", "Si", "Si", "Si", "Si", "Si", "Si", "Si", "Si", "Si", "Si", "Si", "Si", "Si", "Si", "Si", "Si", "Si", "Si", "Si", "Si", "Si", "Si", "Si", "Si", "Si", "Si", "Si", "Si", "Si", "Si", "Si", "Si", "Si", "Si", "Si", "Si", "Si", "Ge", "Si", "Si", "Si", "Ge", "Si", "Si", "Si", "Si", "Si", "Si", "Si", "Ge", "Si", "Si", "Si", "Si", "Si", "Sn", "Ge", "Si", "Ge", "Si", "Si", "Si", "Si", "Ge", "Si", "Si", "Si", "Si", "Si", "Ge", "Si", "Si", "Si", "Ge", "Si", "Si", "Si", "Si", "Si", "Si", "Si", "Ge", "Si", "Si", "Si", "Si", "Si", "Sn", "Ge", "Si", "Ge", "Si", "Si", "Si", "Si", "Ge", "Si", "Si"], "positions_A": [[0.0, 0.0, 0.96], [0.0, 1.358, 2.881], [1.92, 2.716, 2.881], [1.92, 4.074, 0.96], [0.0, 0.0, 4.801], [0.0, 1.358, 6.722], [1.92, 2.716, 6.722], [1.92, 4.074, 4.801], [0.0, 0.0, 8.642], [0.0, 1.358, 10.563], [1.92, 2.716, 10.563], [1.92, 4.074, 8.642], [0.0, 0.0, 12.483], [0.0, 1.358, 14.404], [1.92, 2.716, 14.404], [1.92, 4.074, 12.483], [0.0, 5.432, 0.96], [0.0, 6.79, 2.881], [1.92, 8.148, 2.881], [1.92, 9.506, 0.96], [0.0, 5.432, 4.801], [0.0, 6.79, 6.722], [1.92, 8.148, 6.722], [1.92, 9.506, 4.801], [0.0, 5.432, 8.642], [0.0, 6.79, 10.563], [1.92, 8.148, 10.563], [1.92, 9.506, 8.642], [0.0, 5.432, 12.483], [0.0, 6.79, 14.404], [1.92, 8.148, 14.404], [1.92, 9.506, 12.483], [3.841, 0.0, 0.96], [3.841, 1.358, 2.881], [5.762, 2.716, 2.881], [5.762, 4.074, 0.96], [3.841, 0.0, 4.801], [3.841, 1.358, 6.722], [5.762, 2.716, 6.722], [5.762, 4.074, 4.801], [3.841, 0.0, 8.642], [3.841, 1.358, 10.563], [5.762, 2.716, 10.563], [5.762, 4.074, 8.642], [3.841, 0.0, 12.483], [3.841, 1.358, 14.404], [5.762, 2.716, 14.404], [5.762, 4.074, 12.483], [3.841, 5.432, 0.96], [3.841, 6.79, 2.881], [5.762, 8.148, 2.881], [5.762, 9.506, 0.96], [3.841, 5.432, 4.801], [3.841, 6.79, 6.722], [5.762, 8.148, 6.722], [5.762, 9.506, 4.801], [3.841, 5.432, 8.642], [3.841, 6.79, 10.563], [5.762, 8.148, 10.563], [5.762, 9.506, 8.642], [3.841, 5.432, 12.483], [3.841, 6.79, 14.404], [5.762, 8.148, 14.404], [5.762, 9.506, 12.483], [7.681, 0.005, 16.35], [7.672, 1.34, 18.301], [1.911, 2.669, 18.305], [1.869, 4.065, 16.366], [7.658, 0.026, 20.251], [0.009, 1.331, 22.215], [1.808, 2.774, 22.211], [1.896, 4.088, 20.234], [7.655, 5.486, 16.365], [7.677, 6.789, 18.299], [1.898, 8.114, 18.28], [1.898, 9.472, 16.368], [7.66, 5.491, 20.238], [7.67, 6.792, 22.22], [1.894, 8.159, 22.237], [1.893, 9.476, 20.234], [3.844, 10.76, 16.466], [3.853, 1.343, 18.297], [5.773, 2.717, 18.3], [5.804, 4.09, 16.389], [3.868, 10.782, 20.138], [3.835, 1.318, 22.222], [5.876, 2.83, 22.215], [5.781, 4.112, 20.211], [3.862, 5.439, 16.372], [3.848, 6.814, 18.321], [5.789, 8.142, 18.304], [5.787, 9.476, 16.366], [3.858, 5.445, 20.229], [3.851, 6.808, 22.193], [5.788, 8.191, 22.214], [5.791, 9.482, 20.235], [7.681, 0.005, 24.181], [7.672, 1.34, 26.132], [1.911, 2.669, 26.136], [1.869, 4.065, 24.198], [7.658, 0.026, 28.082], [0.009, 1.331, 30.046], [1.808, 2.774, 30.042], [1.896, 4.088, 28.065], [7.655, 5.486, 24.196], [7.677, 6.789, 26.13], [1.898, 8.114, 26.111], [1.898, 9.472, 24.199], [7.66, 5.491, 28.069], [7.67, 6.792, 30.051], [1.894, 8.159, 30.068], [1.893, 9.476, 28.065], [3.844, 10.76, 24.297], [3.853, 1.343, 26.128], [5.773, 2.717, 26.131], [5.804, 4.09, 24.22], [3.868, 10.782, 27.969], [3.835, 1.318, 30.053], [5.876, 2.83, 30.046], [5.781, 4.112, 28.042], [3.862, 5.439, 24.203], [3.848, 6.814, 26.152], [5.789, 8.142, 26.135], [5.787, 9.476, 24.197], [3.858, 5.445, 28.06], [3.851, 6.808, 30.025], [5.788, 8.191, 30.045], [5.791, 9.482, 28.067]]}, "superlattice_after_relaxing": {"cell_A": [[7.682, 0.0, 0.0], [0.0, 10.864, 0.0], [0.0, 0.0, 31.026]], "symbols": ["Si", "Si", "Si", "Si", "Si", "Si", "Si", "Si", "Si", "Si", "Si", "Si", "Si", "Si", "Si", "Si", "Si", "Si", "Si", "Si", "Si", "Si", "Si", "Si", "Si", "Si", "Si", "Si", "Si", "Si", "Si", "Si", "Si", "Si", "Si", "Si", "Si", "Si", "Si", "Si", "Si", "Si", "Si", "Si", "Si", "Si", "Si", "Si", "Si", "Si", "Si", "Si", "Si", "Si", "Si", "Si", "Si", "Si", "Si", "Si", "Si", "Si", "Si", "Si", "Si", "Si", "Si", "Ge", "Si", "Si", "Si", "Ge", "Si", "Si", "Si", "Si", "Si", "Si", "Si", "Ge", "Si", "Si", "Si", "Si", "Si", "Sn", "Ge", "Si", "Ge", "Si", "Si", "Si", "Si", "Ge", "Si", "Si", "Si", "Si", "Si", "Ge", "Si", "Si", "Si", "Ge", "Si", "Si", "Si", "Si", "Si", "Si", "Si", "Ge", "Si", "Si", "Si", "Si", "Si", "Sn", "Ge", "Si", "Ge", "Si", "Si", "Si", "Si", "Ge", "Si", "Si"], "positions_A": [[0.002, 0.008, 0.949], [0.001, 1.353, 2.881], [1.917, 2.713, 2.88], [1.891, 4.103, 0.976], [-0.001, -0.003, 4.807], [-0.001, 1.351, 6.732], [1.922, 2.707, 6.735], [1.925, 4.06, 4.811], [0.0, -0.006, 8.655], [0.001, 1.356, 10.576], [1.922, 2.714, 10.571], [1.92, 4.07, 8.65], [-0.001, -0.009, 12.492], [-0.002, 1.336, 14.421], [1.919, 2.683, 14.389], [1.92, 4.069, 12.494], [-0.001, 5.489, 0.981], [0.003, 6.787, 2.928], [1.909, 8.137, 2.911], [1.893, 9.468, 0.978], [-0.0, 5.407, 4.824], [-0.0, 6.782, 6.735], [1.92, 8.143, 6.734], [1.924, 9.511, 4.819], [0.001, 5.428, 8.659], [0.001, 6.781, 10.581], [1.921, 8.138, 10.578], [1.92, 9.497, 8.659], [0.001, 5.428, 12.505], [-0.003, 6.787, 14.427], [1.916, 8.153, 14.424], [1.918, 9.499, 12.496], [3.841, -0.113, 1.101], [3.839, 1.351, 2.922], [5.765, 2.71, 2.883], [5.784, 4.124, 1.0], [3.842, 0.007, 4.844], [3.842, 1.352, 6.761], [5.761, 2.709, 6.741], [5.757, 4.058, 4.814], [3.842, -0.011, 8.669], [3.841, 1.353, 10.58], [5.761, 2.713, 10.58], [5.763, 4.071, 8.658], [3.843, -0.013, 12.489], [3.845, 1.345, 14.401], [5.766, 2.701, 14.419], [5.763, 4.07, 12.505], [3.836, 5.424, 0.976], [3.837, 6.789, 2.89], [5.773, 8.132, 2.9], [5.79, 9.474, 0.973], [3.841, 5.426, 4.809], [3.841, 6.785, 6.73], [5.762, 8.143, 6.73], [5.758, 9.507, 4.811], [3.841, 5.427, 8.65], [3.841, 6.78, 10.573], [5.763, 8.136, 10.576], [5.763, 9.496, 8.656], [3.842, 5.428, 12.498], [3.844, 6.812, 14.398], [5.767, 8.157, 14.422], [5.765, 9.499, 12.491], [7.68, -0.004, 16.363], [7.671, 1.345, 18.301], [1.915, 2.672, 18.305], [1.901, 4.038, 16.351], [7.658, 0.029, 20.245], [0.009, 1.336, 22.205], [1.804, 2.783, 22.198], [1.891, 4.103, 20.223], [7.656, 5.428, 16.346], [7.673, 6.792, 18.251], [1.908, 8.123, 18.249], [1.924, 9.509, 16.35], [7.659, 5.516, 20.214], [7.669, 6.801, 22.206], [1.893, 8.164, 22.225], [1.888, 9.471, 20.216], [3.843, 10.871, 16.328], [3.854, 1.349, 18.254], [5.769, 2.723, 18.297], [5.783, 4.039, 16.35], [3.867, 10.773, 20.09], [3.832, 1.322, 22.177], [5.876, 2.836, 22.196], [5.786, 4.127, 20.197], [3.871, 5.449, 16.356], [3.852, 6.815, 18.312], [5.778, 8.158, 18.284], [5.758, 9.508, 16.353], [3.859, 5.452, 20.222], [3.851, 6.814, 22.185], [5.787, 8.197, 22.205], [5.794, 9.481, 20.224], [7.681, 0.011, 24.169], [7.671, 1.341, 26.12], [1.91, 2.671, 26.129], [1.869, 4.069, 24.19], [7.66, 0.034, 28.073], [0.013, 1.352, 30.03], [1.808, 2.809, 30.059], [1.898, 4.093, 28.056], [7.654, 5.491, 24.18], [7.676, 6.799, 26.112], [1.898, 8.124, 26.095], [1.899, 9.481, 24.183], [7.66, 5.495, 28.048], [7.672, 6.794, 30.029], [1.898, 8.153, 30.048], [1.895, 9.482, 28.052], [3.843, 10.774, 24.269], [3.852, 1.347, 26.11], [5.773, 2.72, 26.114], [5.805, 4.093, 24.204], [3.866, 10.796, 27.963], [3.828, 1.331, 30.058], [5.872, 2.844, 30.03], [5.78, 4.117, 28.021], [3.864, 5.445, 24.196], [3.848, 6.825, 26.143], [5.787, 8.155, 26.122], [5.785, 9.486, 24.183], [3.859, 5.451, 28.047], [3.849, 6.785, 30.033], [5.783, 8.182, 30.027], [5.788, 9.489, 28.059]]}, "run_times": ["r²SCAN+rVV10 relaxation of a strained layer in VASP, 2 runs (4 to 32 atoms): 40 to 968 s each on 16 vCPUs (AMD EPYC, Intel Xeon).", "r²SCAN and HSE06 levels of a strained layer in VASP, 2 runs (4 to 32 atoms): 31 to 891 s each on 16 vCPUs (AMD EPYC, Intel Xeon).", "r²SCAN levels of a strained layer, without and with spin–orbit coupling, in VASP, 2 runs (4 to 32 atoms): 21 to 610 s each on 16 vCPUs (AMD EPYC, Intel Xeon).", "r²SCAN relaxation of the superlattice in VASP (128 atoms): 892 s on 60 vCPUs (AMD EPYC)."]}